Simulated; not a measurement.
{"formula": "C8H10O3", "space_group": "P2_1", "property": "Bader charges", "method": {"name": "r²SCAN+rVV10, with Bader's analysis of the density", "program": "our DFT code", "known_error": "In our tests on over 100 crystals, our DFT code's and VASP's mean charges of an element differed by 0.01 e in the median, and by about 0.3 e at most, in perchlorates, where our DFT code's match a calculation with all the electrons."}, "notes": ["Sites are numbered by element in the order of the structure's list, and are given only where an element's atoms differ by 0.05 e or more.", "A Bader charge is not an oxidation state: in a salt it's usually smaller, and in an alloy it also counts how the atoms share the space.", "Our own script averages the atoms' charges, and gives any maximum of the density on a bond between two like atoms of a non-metal or metalloid to those atoms.", "The remaining notes are on the crystal's structure and ground state.", "In a crystal of molecules, the gap in r²SCAN+rVV10 was typically 35 to 45% narrower than by G₀W₀ in our tests."], "values": {"mean_charges_e": {"C": 0.23, "H": 0.17, "O": -1.21}, "charges_of_unlike_sites_e": {"C1": -0.05, "C2": -0.04, "C3": 0.57, "C4": -0.01, "C5": -0.05, "C6": 0.53, "C7": 0.94, "C8": -0.02, "H1": 0.09, "H2": 0.05, "H3": 0.08, "H4": 0.62, "H5": 0.07, "H6": 0.04, "H7": 0.06, "H8": 0.05, "H9": 0.64, "H10": 0.05}, "mean_basin_volumes_Å3": {"C": 9.3, "H": 5.3, "O": 16.6}}, "structure": {"cell": {"a": 4.455, "b": 6.734, "c": 11.897, "beta": 89.07}, "sites": [["C", "2a", 0.016, 0, 0.2824], ["C", "2a", 0.1118, 0.0288, 0.3896], ["C", "2a", 0.152, 0.8115, 0.2323], ["C", "2a", 0.1761, 0.6362, 0.7743], ["C", "2a", 0.2365, 0.635, 0.8848], ["C", "2a", 0.2644, 0.7019, 0.3367], ["C", "2a", 0.2899, 0.8644, 0.4251], ["C", "2a", 0.4249, 0.7871, 0.9393], ["H", "2a", 0.068, 0.1595, 0.4398], ["H", "2a", 0.0826, 0.6022, 0.3653], ["H", "2a", 0.1397, 0.5205, 0.9385], ["H", "2a", 0.2011, 0.1511, 0.7895], ["H", "2a", 0.2749, 0.7524, 0.7222], ["H", "2a", 0.282, 0.8801, 0.9936], ["H", "2a", 0.3483, 0.8537, 0.1809], ["H", "2a", 0.4096, 0.2199, 0.0053], ["H", "2a", 0.4422, 0.0071, 0.6152], ["H", "2a", 0.4603, 0.3824, 0.1219], ["O", "2a", 0.0352, 0.1985, 0.8373], ["O", "2a", 0.4366, 0.8443, 0.5117], ["O", "2a", 0.4701, 0.0938, 0.682]], "relaxed_in": "r²SCAN+rVV10", "starting_structure": "a measured one from the Crystallography Open Database"}, "ground_state": {"method": "r²SCAN+rVV10", "program": "our DFT code", "energy_above_hull_meV_per_atom": 221, "magnetic_order": "none"}, "notes_on_the_results": {"notes": ["The remaining notes are on the crystal's structure and ground state.", "Its volume ends 7% smaller than in the measured structure from which it began. The calculation leaves out thermal and zero-point expansion."]}, "run_times": {"this_property": ["Our DFT code, r²SCAN+rVV10 single point with Bader charges (42 atoms, 112 k-points): 25 s on 16 vCPUs (AMD EPYC)."]}}